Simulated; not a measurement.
{"formula": "MgCrN2", "space_group": "P6_3/mmc", "property": "altermagnetism and spin splitting", "method": {"name": "r²SCAN", "program": "dft", "known_error": "Its classing of a given order agreed with a second analysis for all 137 antiferromagnets in our tests, so it is as sure as the calculated order and structure."}, "notes": ["These values belong to the calculated collinear order, which may well not be the real one, and another order would have others.", "The remaining notes are on the crystal's structure and ground state.", "A non-collinear magnetic order, of which none was calculated, may be lower.", "r²SCAN can choose the wrong magnetic order, or give one to a crystal that really has none."], "caution": "The crystal's structure or ground state is in some doubt; see the notes after the results.", "values": {"is_altermagnet": false, "largest_spin_moment_within_a_sphere_μB": 0.94}, "structure": {"cell": {"a": 2.801, "c": 10.203}, "sites": [["Mg", "2a", 0, 0, 0], ["Cr", "2c", "1/3", "2/3", 0.25], ["N", "4f", "1/3", "2/3", 0.634]], "relaxed_in": "r²SCAN", "starting_structure": "a calculated one from the Open Quantum Materials Database"}, "ground_state": {"method": "r²SCAN", "program": "dft", "energy_above_hull_meV_per_atom": 54, "magnetic_order": "antiferromagnetic"}, "notes_on_the_results": {"notes": ["In the calculated order, spins are opposed in 2/3 of the Cr–Cr pairs at 2.80 Å. The real crystal's pattern can be another.", "It isn't an altermagnet, since a translation takes one spin's atoms to the other's, which makes the two spins' bands the same at every k-point. None of the orders that were searched is one.", "The remaining notes are on the crystal's structure and ground state.", "Another structure of this formula, one built by analogy with a form of MgMnN₂, in space group C2/m, lies 19 meV per atom below the crystal.", "Without a U, the gap in r²SCAN of a compound with moments on an open d shell can be several times too narrow."]}}